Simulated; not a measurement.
{"series": "MoOI4* → MoOI3* + I*, on the clean faces of conductors", "what_changes": "the face", "about": "These values are gathered from the members' own records, and the series may have further members that aren't given here. A pair of members is compared in the methods that have both. The methods disagree on it if two put it in opposite orders, each by more than any stated margin, and it's otherwise too close to tell if one is within that margin. Signs are counted likewise. A percentage is null where the mean size is within the margin. Agreement between methods doesn't show that they're right.", "quantities": [{"quantity": "the reaction's energy, in eV", "methods_and_checks": ["Plane-wave PAW DFT. rev-vdW-DF2 made the structures and vibrations, from starts that learned potentials proposed, and r²SCAN+rVV10, optB88-vdW and RPBE are single points on those structures. optB88-vdW is close kin to rev-vdW-DF2, so their agreement shows little, and RPBE has no dispersion, so it binds large fragments too weakly. A star marks what is adsorbed. Each fragment is alone in its cell on a clean face, where a film that grows is crowded and rough. Energies are electronic, with no zero-point energy unless they say so. Against 9 binding energies of H, O and small molecules on Ru, Rh and Ir, derived from measurements, the mean absolute error was 0.33 eV (29% of the mean size) in rev-vdW-DF2, 0.49 (43%) in r²SCAN+rVV10, 0.33 (29%) in optB88-vdW and 0.29 (25%) in RPBE. In rev-vdW-DF2, all of them were too strong. RPBE's error is mostly that of NH₃ and two alkanes, which it binds too weakly or not at all. In rev-vdW-DF2, 7 differences between them of over 0.2 eV (0.61 on average) were 25% off, and 100% had the right sign. So rev-vdW-DF2 missed our pass mark (0.2 eV and 25%, with differences under 50% off and 85% right in sign). Trends between faces are barely tested. No measured case had a halogen, a precursor or a large ligand, or was on Mo or a compound. In all 26 whole reactions that were checked against tabulated enthalpies (of metal halides, carbonyls and RuO₄), all four methods put the way from the gaseous precursor to the film too far uphill, by a mean 1.6 to 1.9 eV a molecule (47% to 57% of the mean size). Their spread doesn't show this error, and how it's shared among the steps is unknown."], "members": [{"member": "Mo(321)", "note": "MoOI3* has a pose 0.42 eV lower in rev-vdW-DF2 that counts as broken, though its Mo–I distance is only 3.63 Å, so its energy depends on where a bond is taken to end.", "rev-vdW-DF2": -1.46, "r²SCAN+rVV10": -1.66, "optB88-vdW": -1.53, "RPBE": -1.65}, {"member": "Mo₃Si(110)", "rev-vdW-DF2": -1.14, "r²SCAN+rVV10": -1.06, "optB88-vdW": -1.08, "RPBE": -0.79}, {"member": "Mo₅Si₃(110)", "rev-vdW-DF2": -1.3, "r²SCAN+rVV10": -1.35, "optB88-vdW": -1.29, "RPBE": -1.24}, {"member": "hexagonal MoSi₂(10-11)", "note": "MoOI3* moves an atom of the slab by 0.77 Å, so it doesn't simply lie on the face as that was cut. I* moves an atom of the slab by 0.85 Å, so it doesn't simply lie on the face as that was cut.", "rev-vdW-DF2": -1.06, "r²SCAN+rVV10": -1.12, "optB88-vdW": -1.18, "RPBE": -0.87}, {"member": "tetragonal MoSi₂(110)", "rev-vdW-DF2": -0.52, "r²SCAN+rVV10": -0.49, "optB88-vdW": -0.52, "RPBE": -0.64}, {"member": "tetragonal MoSi₂(112)", "note": "MoOI4* moves distant atoms of the slab by up to 0.46 Å, so its energy may include a change of the face itself.", "rev-vdW-DF2": -1.3, "r²SCAN+rVV10": -1.31, "optB88-vdW": -1.2, "RPBE": -1.13}], "agreement": {"margin": 0.05, "all methods but RPBE": {"on_each_member's_sign": {"agree": 6, "disagree": 0}, "on_each_pair's_order": {"agree": 12, "disagree": 1, "too_close_to_tell": 2}}, "all methods": {"on_each_member's_sign": {"agree": 6, "disagree": 0}, "on_each_pair's_order": {"agree": 12, "disagree": 1, "too_close_to_tell": 2}}, "r²SCAN+rVV10 against rev-vdW-DF2": {"on_each_member's_sign": {"agree": 6, "disagree": 0}, "on_each_pair's_order": {"agree": 13, "disagree": 1, "too_close_to_tell": 1}, "mean_difference": -0.035, "mean_absolute_difference_as_percent_of_the_mean_size": 6.3, "mean_absolute_difference_in_changes_between_members_as_percent_of_their_mean_size": 30.6}, "optB88-vdW against rev-vdW-DF2": {"on_each_member's_sign": {"agree": 6, "disagree": 0}, "on_each_pair's_order": {"agree": 12, "disagree": 1, "too_close_to_tell": 2}, "mean_difference": -0.00333, "mean_absolute_difference_as_percent_of_the_mean_size": 5.3, "mean_absolute_difference_in_changes_between_members_as_percent_of_their_mean_size": 26.9}, "RPBE against rev-vdW-DF2": {"on_each_member's_sign": {"agree": 6, "disagree": 0}, "on_each_pair's_order": {"agree": 13, "disagree": 1, "too_close_to_tell": 1}, "mean_difference": 0.0767, "mean_absolute_difference_as_percent_of_the_mean_size": 15.9, "mean_absolute_difference_in_changes_between_members_as_percent_of_their_mean_size": 67.0}}}, {"quantity": "the barrier, as the rise from the reactants to the highest of them, the top and the products, in eV", "methods_and_checks": ["Plane-wave PAW DFT. rev-vdW-DF2 made the structures and vibrations, from starts that learned potentials proposed, and r²SCAN+rVV10, optB88-vdW and RPBE are single points on those structures. optB88-vdW is close kin to rev-vdW-DF2, so their agreement shows little, and RPBE has no dispersion, so it binds large fragments too weakly. A star marks what is adsorbed. Each fragment is alone in its cell on a clean face, where a film that grows is crowded and rough. Energies are electronic, with no zero-point energy unless they say so. Against 15 barriers of small molecules on Ru, Rh, Ir and NiAl, derived from measurements (three are those of functionals that match molecular beams, one of them RPBE), the mean absolute error was 0.41 eV (46% of the mean size) in rev-vdW-DF2, 0.50 (55%) in r²SCAN+rVV10, 0.35 (39%) in optB88-vdW and 0.16 (18%) in RPBE. On average rev-vdW-DF2 put the 7 from the gas 0.56 eV (77%) too low, the 5 splittings on the surface 0.29 eV (31%) too low and the 3 recombinations 0.28 eV (22%) too high. In rev-vdW-DF2, 29 differences between them of over 0.2 eV (0.87 on average) were 58% off, and 86% had the right sign. So rev-vdW-DF2 missed our pass mark (0.2 eV and 25%, with differences under 50% off and 85% right in sign). RPBE met it. Trends between faces are barely tested. No measured case had a halogen, a precursor or a large ligand, or was on Mo or a silicide. In all 26 whole reactions that were checked against tabulated enthalpies (of metal halides, carbonyls and RuO₄), all four methods put the way from the gaseous precursor to the film too far uphill, by a mean 1.6 to 1.9 eV a molecule (47% to 57% of the mean size). Their spread doesn't show this error, and how it's shared among the steps is unknown."], "members": [{"member": "Mo(321)", "note": "MoOI3* has a pose 0.42 eV lower in rev-vdW-DF2 that counts as broken, though its Mo–I distance is only 3.63 Å, so its energy depends on where a bond is taken to end.", "rev-vdW-DF2": 0.46, "r²SCAN+rVV10": 0.47, "optB88-vdW": 0.38, "RPBE": 0.21}, {"member": "Mo₃Si(110)", "rev-vdW-DF2": 0.12, "r²SCAN+rVV10": 0.23, "optB88-vdW": 0.11, "RPBE": 0.13}, {"member": "Mo₅Si₃(110)", "rev-vdW-DF2": 0.06, "r²SCAN+rVV10": 0.06, "optB88-vdW": 0.05, "RPBE": 0.06}, {"member": "hexagonal MoSi₂(10-11)", "note": "The saddle's mode hardly changes the reacting Mo–I distance, so it's mainly another motion, such as a turn, a slide or an approach to the slab. Further bonds part past its top. MoOI3* moves an atom of the slab by 0.77 Å, so it doesn't simply lie on the face as that was cut. I* moves an atom of the slab by 0.85 Å, so it doesn't simply lie on the face as that was cut. On a rigid slab the saddle has no imaginary mode, so its lowest one is left out of the rates.", "rev-vdW-DF2": 0.18, "r²SCAN+rVV10": 0.11, "optB88-vdW": 0.17, "RPBE": 0.16}, {"member": "tetragonal MoSi₂(110)", "rev-vdW-DF2": 0.18, "r²SCAN+rVV10": 0.2, "optB88-vdW": 0.12, "RPBE": 0.16}, {"member": "tetragonal MoSi₂(112)", "note": "MoOI4* moves distant atoms of the slab by up to 0.46 Å, so its energy may include a change of the face itself.", "rev-vdW-DF2": 0.15, "r²SCAN+rVV10": 0.16, "optB88-vdW": 0.14, "RPBE": 0.25}], "agreement": {"margin": 0.05, "all methods but RPBE": {"on_each_member's_sign": {"agree": 5, "disagree": 0, "too_close_to_tell": 1}, "on_each_pair's_order": {"agree": 8, "disagree": 1, "too_close_to_tell": 6}}, "all methods": {"on_each_member's_sign": {"agree": 5, "disagree": 0, "too_close_to_tell": 1}, "on_each_pair's_order": {"agree": 5, "disagree": 2, "too_close_to_tell": 8}}, "r²SCAN+rVV10 against rev-vdW-DF2": {"on_each_member's_sign": {"agree": 6, "disagree": 0}, "on_each_pair's_order": {"agree": 8, "disagree": 1, "too_close_to_tell": 6}, "mean_difference": 0.0133, "mean_absolute_difference_as_percent_of_the_mean_size": 19.1, "mean_absolute_difference_in_changes_between_members_as_percent_of_their_mean_size": 43.4}, "optB88-vdW against rev-vdW-DF2": {"on_each_member's_sign": {"agree": 5, "disagree": 0, "too_close_to_tell": 1}, "on_each_pair's_order": {"agree": 10, "disagree": 0, "too_close_to_tell": 5}, "mean_difference": -0.03, "mean_absolute_difference_as_percent_of_the_mean_size": 15.7, "mean_absolute_difference_in_changes_between_members_as_percent_of_their_mean_size": 22.6}, "RPBE against rev-vdW-DF2": {"on_each_member's_sign": {"agree": 6, "disagree": 0}, "on_each_pair's_order": {"agree": 6, "disagree": 0, "too_close_to_tell": 9}, "mean_difference": -0.03, "mean_absolute_difference_as_percent_of_the_mean_size": 34.8, "mean_absolute_difference_in_changes_between_members_as_percent_of_their_mean_size": 84.2}}}]}